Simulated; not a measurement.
{"formula": "TlNbOCl4", "space_group": "C2", "property": "effective masses", "method": {"name": "r²SCAN+rVV10 without spin–orbit coupling or phonons, as the bare bands' conductivity masses, averaged over each edge's carriers at 300 K", "program": "The DFT code and BoltzTraP2 26.3.1", "known_error": "In our tests against HSE06 with spin–orbit coupling, r²SCAN's mean masses were 8% off for the electrons of 12 semiconductors and 13% off for the holes of nine, which were mostly too light."}, "notes": ["The layers lie in the bc plane.", "A carrier's mass is the harmonic mean over directions.", "The distance to the next band is the least at one k-point, among the states within 0.1 eV of the edge.", "Spin–orbit coupling on its heavy atoms can change the masses markedly.", "Values are capped at 50 mₑ. A heavier mass is only rough, and the interpolation's noise can make it far too light.", "Coordinates of k are in the reciprocal axes of the conventional cell.", "The remaining notes are on the crystal's structure and ground state.", "The gap of a halide in r²SCAN+rVV10 is typically 25 to 35% too narrow, by our tests."], "values": {"electron_mass_mₑ": 1.4, "electron_masses_by_direction_mₑ": {"along c": 0.64, "along b": 1.6, "normal to the bc plane": "over 50"}, "electron_mass_within_layers_mₑ": 0.91, "electron_density_of_states_mass_mₑ": 3.7, "effective_density_of_conduction_states_at_300_K_per_cm3": 1.8e+20, "conduction_bottom_at": "zone-boundary point k = (0.5, 0.5, 0)", "distance_to_the_next_conduction_band_eV": 1.9, "hole_mass_mₑ": 0.83, "hole_masses_by_direction_mₑ": {"at 4° from c": 0.39, "along b": 1.6, "at 4° from the normal to the bc plane": 2.4}, "hole_mass_within_layers_mₑ": 0.62, "hole_density_of_states_mass_mₑ": 1.0, "effective_density_of_valence_states_at_300_K_per_cm3": 2.6e+19, "valence_top_at": "zone-boundary point k = (0, 0, 0.5)", "distance_to_the_next_valence_band_eV": 0.71}, "structure": {"cell": {"a": 12.038, "b": 3.981, "c": 7.342, "beta": 108.69}, "sites": [["Tl", "2a", 0, 0, 0], ["Nb", "2b", 0, 0.4477, 0.5], ["O", "2b", 0, 0.0052, 0.5], ["Cl", "4c", 0.1428, 0.5146, 0.3397], ["Cl", "4c", 0.1498, 0.5144, 0.8059]], "relaxed_in": "r²SCAN+rVV10", "starting_structure": "a calculated one from the Open Quantum Materials Database"}, "ground_state": {"method": "r²SCAN+rVV10", "program": "dft", "energy_above_hull_meV_per_atom": 0, "magnetic_order": "none"}, "notes_on_the_results": {"notes": ["Electrons, whose edge lies at the zone-boundary point k = (0.5, 0.5, 0): 0.64 mₑ along c, 1.58 along b and 130 normal to the bc plane, with a harmonic mean of 1.36. Within the layers the mass runs from 0.64 mₑ along c to 1.58 along b, with a harmonic mean of 0.91. Their density-of-states mass, with all bands and valleys, is 3.67 mₑ. At the edge's own wavevector, the next band lies 2.33 eV higher. Among the states within 0.1 eV of the edge, that vertical distance falls to about 1.90 eV."]}, "run_times": {"this_property": ["r²SCAN+rVV10 single point with band energies, 2 runs (7 atoms, 60 k-points): 11 s (bands at 1 k-point) and 30 s (bands at 109 k-points) on 4 vCPUs (Intel Xeon).", "r²SCAN+rVV10 single point with band energies, 4 runs (7 atoms, 60 k-points): from 8 s (bands at 258 k-points) to 17 s (bands at 295 k-points) on 16 vCPUs (Intel Xeon), summing to 51 s.", "BoltzTraP2, band interpolation and Boltzmann transport (7 atoms, 2 bands, 622 irreducible k-points): 6 s on 4 vCPUs (AMD EPYC).", "Together these used 17 vCPU-minutes."]}}